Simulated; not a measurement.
{"formula": "CsSnICl2", "space_group": "P2_1/m", "property": "Mössbauer parameters", "of": {"nucleus": "119Sn"}, "method": {"name": "r²SCAN+rVV10", "program": "dft", "known_error": "In our tests its isomer shifts missed 27 measured ones by 0.12 mm/s on average, and its splittings were typically a quarter off, and too large for tin(II)."}, "notes": ["The parameters are for atoms at rest. Velocities are for the γ ray of 23.87 keV. The splitting has the sign of eQVzz, for the excited level's tabulated quadrupole moment Q of −132 mb (Stone, IAEA, INDC(NDS)-0833, 2021).", "The isomer shift is against CaSnO₃ or SnO₂, from the density at the nucleus by a straight line that is fitted to the measured shifts of 27 sites. How well it ranks similar crystals hasn't been tested.", "Spin–orbit coupling is left out, which can move the gradients at and beside Sn and I. In our tests it moved some heavy elements' by next to nothing, and Bi's in Bi₂Se₃ by over half.", "The remaining notes are on the crystal's structure and ground state.", "The gap of a halide in r²SCAN+rVV10 is typically 25 to 35% too narrow, by our tests.", "With spin–orbit coupling a gap in r²SCAN+rVV10 is usually too narrow, so it needn't be nearer the real one than the gap without."], "values": {"sites": {"Sn": {"isomer_shift_mm_per_s": 3.34, "quadrupole_splitting_mm_per_s": 1.23, "Vzz_1e21_V_per_m2": -14.8, "asymmetry": 0.1, "Vzz_axis": "along c"}}}, "structure": {"cell": {"a": 6.354, "b": 7.214, "c": 8.432, "beta": 104.17}, "sites": [["Cs", "2e", 0.1996, 0.25, 0.3267], ["Sn", "2e", 0.3784, 0.25, 0.8938], ["I", "2e", 0.8373, 0.25, 0.8715], ["Cl", "4f", 0.2963, -0.0036, 0.6868]], "relaxed_in": "r²SCAN+rVV10", "starting_structure": "a calculated one, made by putting other elements into a structure from the Materials Project or the Crystallography Open Database and relaxing it with the learned potential PET-OMat"}, "ground_state": {"method": "r²SCAN+rVV10", "program": "dft", "energy_above_hull_meV_per_atom": 13, "magnetic_order": "none"}, "notes_on_the_results": {"notes": ["By Löwdin's projections, Sn's valence shell holds 1.79 s and 1.63 p electrons, of which the p orbital along the axis of Vzz holds 0.65 electrons, and the two across it 0.49 each on average. These counts move charge from anions to cations, so they compare only between sites with like neighbours, and to about 0.03 electron. In our tests an imbalance of under 0.2 electron followed the gradient poorly. In a few test crystals an s electron was worth about +3.6 mm/s of shift, and a p electron −0.4."]}, "run_times": {"this_property": ["r²SCAN+rVV10 single point with electric field gradients (10 atoms, 120 k-points): 5 s on 16 vCPUs (AMD EPYC).", "r²SCAN+rVV10 single point (10 atoms, 120 k-points): 10 s on 16 vCPUs (Intel Xeon).", "Together these used 4.0 vCPU-minutes."]}}